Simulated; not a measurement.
{"step": "CH3C(CH2)CH2* → CH3C(CH)CH2* + H*", "face": "η₂-CuAl(001)", "about": "Part of a network of reactions for the thermal atomic layer deposition of CuAl on itself. The slab was cut from the crystal at rev-vdW-DF2's lattice (a = 12.064, b = 4.085, c = 6.914 Å), and is 11.3 Å thick, with its lowest 70% of atoms held and Al and Cu outermost. That cell is monoclinic, with β = 124.9°. In rev-vdW-DF2 it had the lowest surface energy of 43 endings of 6 low-index faces that aren't polar, each in its smallest cell, at chemical potentials midway between those of the film's equilibria with its two neighbouring solids. In rev-vdW-DF2's tests of this slab with Cl, CO and an adatom, a finer k-mesh than the energies' moved an energy of adsorption by up to 0.02 eV (1.6%), a wider cell (where the site was the same) by 0.01 eV (1.1%), and more held layers by 0.05 eV (3.6%), where the percentages are of those energies' mean size. The film is taken to be this form of the crystal, though it may grow in another, or be amorphous.", "method": "Plane-wave PAW DFT in our DFT code. rev-vdW-DF2 made the structures and vibrations, from starts that learned potentials proposed, and r²SCAN+rVV10, optB88-vdW and RPBE are single points on those structures. optB88-vdW is close kin to rev-vdW-DF2, so their agreement shows little, and RPBE has no dispersion, so it binds large fragments too weakly. A star marks what is adsorbed. Each fragment is alone in its cell on a clean face, where a film that grows is crowded and rough. Energies are electronic, with no zero-point energy unless they say so. The slab is Al60Cu55, with its lowest 80 atoms held, in a cell of 1.23 nm² by 30 Å, with a dipole correction. Its k-mesh is 2×2 shifted for structures and 3×3 shifted for energies, which are extrapolated from a Gaussian smearing of 0.2 eV. Each energy had a search for lower electronic states. rev-vdW-DF2's also tested for a magnet, and the other methods have spin only where it found one. Wavenumbers are with the slab held still, so by the reduced mass the stretch of a bond to one of its atoms is too low, by up to about half where that atom is much the lighter. Reactants and products are each at their lowest found, and apart, from runs that aren't among those timed here. Atoms count as bonded within 1.22 times the sum of their covalent radii plus 0.1 Å, and hollows of different stacking aren't told apart.", "search": "The learned potential PET-MAD began 18 scans and 40 guesses with the bonds half made, and refined the lowest, which it also tried at 24 other places. Another learned potential climbed from 32 copies of the lowest tops. DFT tried 2 of the lowest paths, and a lower one may exist. Moves between sites and conformers are taken to be faster than the step. One calculator jumped between all these structures, which is the likely cause of any warning on its trajectory's energy.", "known_errors": ["Against 15 barriers of small molecules on Ru, Rh, Ir and NiAl, derived from measurements (three are those of functionals that match molecular beams, one of them RPBE), the mean absolute error was 0.41 eV (46% of the mean size) in rev-vdW-DF2, 0.50 (55%) in r²SCAN+rVV10, 0.35 (39%) in optB88-vdW and 0.16 (18%) in RPBE. On average rev-vdW-DF2 put the 7 from the gas 0.56 eV (77%) too low, the 5 splittings on the surface 0.29 eV (31%) too low and the 3 recombinations 0.28 eV (22%) too high. In rev-vdW-DF2, 29 differences between them of over 0.2 eV (0.87 on average) were 58% off, and 86% had the right sign. So rev-vdW-DF2 missed our pass mark (0.2 eV and 25%, with differences under 50% off and 85% right in sign). RPBE met it. Trends between faces are barely tested. No measured case had a halogen, a precursor or a large ligand, or was on Mo or a silicide.", "A random 162 steps were searched again on PET-MAD alone, about three times as hard and from another seed. In rev-vdW-DF2 its top was over 0.1 eV lower (about 14% of a typical barrier) in 24, and that much higher in 11. Only 10 of the lower ones were converged saddles that lead to the products, and those were at most 0.5 eV lower.", "As a test of the program alone, VASP made r²SCAN+rVV10 single points on the same structures for 1099 steps of smaller fragments without spin. Its barriers differed from our DFT code's by a mean 0.004 eV (0.6% of their mean size), and by at most 0.03."], "outcome": "The top is a saddle that was converged on DFT's forces, with a negative curvature along its mode. DFT relaxations from its two sides gave the structures before and after it. Those could stop at 0.05 eV/Å, so either may be a shelf and no true minimum.", "top_above_the_reactants_eV": {"rev-vdW-DF2": 1.34, "r²SCAN+rVV10": 1.55, "optB88-vdW": 1.29, "RPBE": 1.36, "range": "0.26 eV, 19% of their mean size (0.26 eV without RPBE)"}, "reaction_energy_eV": {"rev-vdW-DF2": 0.43, "r²SCAN+rVV10": 0.63, "optB88-vdW": 0.32, "RPBE": 0.46, "range": "0.31 eV, 67% of their mean size (0.31 eV without RPBE)", "signs": "agree"}, "rates": {"about": "By transition-state theory, at kT/h over the highest in free energy of the top and the two sides, with no tunnelling, diffusion or count of equivalent paths. Where two fragments meet, a constant is per site, and is to be multiplied by both coverages. The adsorbate's atoms vibrate harmonically on a rigid slab, with imaginary modes and those under 50 cm⁻¹ raised to that, which understates the entropy of what is loosely bound.", "°C": [200, 300, 400], "forward": {"rev-vdW-DF2_zero_point_change_to_the_top_eV": -0.21, "rev-vdW-DF2_prefactor_over_the_top_at_300_°C_per_s": "8.5e+12", "log10_rate_constant_per_s": {"rev-vdW-DF2": [0.9, 3.0, 4.6], "r²SCAN+rVV10": [-1.4, 1.1, 2.9], "optB88-vdW": [1.4, 3.5, 4.9], "RPBE": [0.6, 2.8, 4.4], "range": [2.8, 2.4, 2.0], "range_without_RPBE": [2.8, 2.4, 2.0]}}, "backward": {"rev-vdW-DF2_zero_point_change_to_the_top_eV": -0.06, "rev-vdW-DF2_prefactor_over_the_top_at_300_°C_per_s": "1.0e+13", "log10_rate_constant_per_s": {"rev-vdW-DF2": [3.9, 5.5, 6.7], "r²SCAN+rVV10": [3.7, 5.4, 6.6], "optB88-vdW": [3.3, 5.1, 6.3], "RPBE": [4.0, 5.6, 6.7], "range": [0.7, 0.5, 0.4], "range_without_RPBE": [0.6, 0.4, 0.4]}}}, "in_rev-vdW-DF2": {"apart": {"CH3C(CH2)CH2*": "C to 1 Al (×2)", "CH3C(CH)CH2*": "C to 2 Al; C to 1 Al", "H*": "H to 1 Al"}, "along_the_path": {"before": {"eV_against_the_top_on_the_structures_mesh": -1.32, "parting_C1–H2_Å": 1.1, "bonded": "C to 1 Al (×2)"}, "top": {"eV_against_the_top_on_the_structures_mesh": 0.0, "parting_C1–H2_Å": 1.68, "bonded": "C to 1 Al (×2); H to 1 Al"}, "after": {"eV_against_the_top_on_the_structures_mesh": -0.49, "parting_C1–H2_Å": 2.89, "bonded": "C to 1 Al (×2); H to 1 Al"}}, "at_the_top": {"bonds_to_the_slab_Å": {"C1–Al(s)": [2.0], "H2–Al(s)": [1.74], "C5–Al(s)": [2.08]}, "own_bonds_Å": {"C1–C4": 1.39, "C4–C5": 1.46, "C4–C8": 1.5}, "bader_charge_e": -1.59, "bader_charges_e": {"C1": -0.67, "C4": 0.01, "C5": -0.56, "C8": 0.02}, "work_function_eV": {"clean": 4.09, "with_it": 4.03}, "largest_move_of_a_slab_atom_Å": 0.52, "wavenumbers_cm-1": "829i 58 104 142 160 247 295 325 428 480 564 589 643 770 861 890 987 999 1047 1107 1141 1272 1340 1395 1405 1426 1464 2877 2908 2970 2972 3005 3027", "structure_Å": "C1 0.00 0.00 2.05; H2 0.25 -1.55 1.46; H3 0.90 -0.14 2.66; C4 -1.20 -0.27 2.70; C5 -2.49 0.10 2.14; H6 -3.35 -0.13 2.79; H7 -2.53 1.16 1.82; C8 -1.22 -1.18 3.89; H9 -1.93 -0.84 4.66; H10 -1.56 -2.18 3.56; H11 -0.22 -1.29 4.34; Al(s) 0.26 0.88 0.27; Al(s) 0.50 -2.68 0.16; Al(s) -2.96 -0.62 0.24"}}, "run_times": ["a search for a fragment's poses with the learned potential PET-MAD (126 atoms): 645 s on 16 vCPUs (AMD EPYC).", "a search for a step's saddles with the learned potential PET-MAD (126 atoms): 2,125 s on 16 vCPUs (AMD EPYC).", "rev-vdW-DF2 search for a saddle and its ends in our DFT code, with the learned potential PET-MAD choosing the steps (126 atoms): 1,132 s on 16 vCPUs (AMD EPYC).", "rev-vdW-DF2 relaxation of a slab in our DFT code (115 atoms): 109 s on 16 vCPUs (Intel Xeon).", "rev-vdW-DF2 single point on a slab in our DFT code, with a search for lower electronic states, 3 runs (115 to 126 atoms): 36 to 869 s each on 16 vCPUs (AMD EPYC, Intel Xeon).", "r²SCAN+rVV10 single point on a slab in our DFT code, with a search for lower electronic states, 2 runs (115 to 126 atoms): 228 to 274 s each on 16 vCPUs (AMD EPYC).", "optB88-vdW single point on a slab in our DFT code, with a search for lower electronic states, 2 runs (115 to 126 atoms): 121 to 135 s each on 16 vCPUs (AMD EPYC, Intel Xeon).", "RPBE single point on a slab in our DFT code, with a search for lower electronic states, 2 runs (115 to 126 atoms): 85 to 136 s each on 16 vCPUs (AMD EPYC, Intel Xeon).", "searches for saddles and their ends with a learned potential, and not DFT (126 atoms): 8 s on one shared H100.", "rev-vdW-DF2 force constants of an adsorbate by finite differences in our DFT code, 2 runs (126 atoms): 1,009 to 1,023 s each on 16 vCPUs (AMD EPYC)."]}